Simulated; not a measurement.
{"formula": "C10H7BrN2", "space_group": "P2_1/c", "property": "relaxed structure and formation energy", "method": {"name": "r²SCAN+rVV10", "program": "dft", "known_error": "On molecular and organic crystals with hydrogen in our tests, none with a Hubbard U, it put 14 formation energies 0.1 eV per atom below their measured enthalpies, and made volumes 5% too small, on average. Its competing phases and elements may have used any of our builds. Put on one zero, their energies agreed within 0.13 meV per atom in nine of ten, but about one magnetic run in fifty ended in another state."}, "notes": ["The hull is built from a list of measured and predicted phases of these elements, in the same method. Most of those were relaxed by a learned potential and then loosely by DFT, which in a few left the potential's cell as it was.", "The formation energy leaves out zero-point energy, which matters with so much hydrogen, and in our tests those of compounds rich in N–H bonds lay 0.06 to 0.19 eV per atom below their measured enthalpies.", "The cohesive energy is relative to free atoms, and not to free molecules.", "An organic compound can lie far above the hull and still keep, since its bonds change only over high barriers.", "The groups are judged by their atoms' distances, and leave out bonds to metals.", "A label such as C1 counts that element's sites, in the structure's order.", "The formation energy is relative to graphite, H₂ molecules, N₂ molecules and solid Br₂.", "Our list of phases has no other structure of this formula, so none was compared.", "In a crystal of molecules, the gap in r²SCAN+rVV10 was typically 35 to 45% narrower than by G₀W₀ in our tests."], "values": {"formation_energy_eV_per_atom": 0.041, "energy_above_hull_meV_per_atom": 294, "cohesive_energy_eV_per_atom": 5.18, "band_gap_eV": 3.31, "gap_is_direct": false, "least_direct_gap_eV": 3.33, "density_g_per_cm3": 1.84, "volume_Å3_per_atom": 10.58, "magnetic_order": "none", "covalent_groups_of_non_metals_per_formula_unit": {"C10H7BrN2": 1}, "dimensions_of_bonding": 0, "is_polar": false, "nearest_neighbours_Å": {"H–N": 1.01, "C–H": 1.08, "C–N": 1.16, "C–C": 1.37, "C–Br": 1.91}, "neighbours": {"C1": "1 H at 1.08 Å, 1 N at 1.37 Å and 1 C at 1.37 Å (N–C–C 110°)", "C2 and C6": "3 C at 1.37 to 1.50 Å", "C3": "2 C at 1.38 and 1.40 Å (121° apart) and 1 Br at 1.91 Å", "C4, C7 and C8": "1 H at 1.08 Å and 2 C at 1.38 to 1.40 Å (C–C–C 117 to 121°)", "C5": "1 N at 1.37 Å and 2 C at 1.39 and 1.43 Å", "C9": "2 H at 1.09 and 1.10 Å (107° apart) and 2 C at 1.46 and 1.50 Å (C–C–C 113°)", "C10": "1 N at 1.16 Å and 1 C at 1.46 Å (N–C–C 179°)", "H1, H2, H4, H5, H6 and H7": "1 C at 1.08 to 1.10 Å", "H3": "1 N at 1.01 Å, facing 1 N at 2.28 Å (N–H···N 143°)", "N1": "1 H at 1.01 Å and 2 C at 1.37 Å (C–N–C 109°)", "N2": "1 C at 1.16 Å", "Br": "1 C at 1.91 Å"}, "lowest_mixture_of_other_formulas": [{"formula": "C", "share_of_atoms": 0.5}, {"formula": "NH4Br", "space_group": "P-43m", "share_of_atoms": 0.3, "formation_energy_eV_per_atom": -0.6, "structure_is_from": "the Materials Project"}, {"formula": "NH3", "space_group": "P2_13", "share_of_atoms": 0.2, "formation_energy_eV_per_atom": -0.365, "structure_is_from": "the Materials Project"}], "energy_above_that_mixture_meV_per_atom": 294}, "measured": ["Measured at an unlisted temperature: a = 8.397 Å, b = 11.237 Å, c = 9.979 Å and β = 104.82° (Mao et al., Acta Crystallographica E, 2012; COD 2233560). The relaxed volume is 7.0% smaller. In the measured cell, the relaxed fractional coordinates put every atom but H within 0.14 Å of its measured place, and every H within 0.29 Å. A measured place of H is often rough, above all where it was found with X-rays, which hardly see H and put it too near the atom that it is bonded to. One C atom's nearest N in the measured crystal lies at 1.12 Å, and in the relaxed one those two lie 1.16 Å apart. Either the calculation or the measurement may be at fault, since published coordinates are often much less sure than the cell.", "Measured: volume 11.02 Å³/atom (120 K, diffraction)."], "structure": {"cell": {"a": 8.308, "b": 10.783, "c": 9.85, "beta": 106.39}, "sites": [["C", "4e", 0.0434, 0.2127, 0.0611], ["C", "4e", 0.0384, 0.0973, 0.8695], ["C", "4e", 0.0565, 0.0217, 0.7595], ["C", "4e", 0.0804, 0.0133, 0.3501], ["C", "4e", 0.128, 0.637, 0.6384], ["C", "4e", 0.145, 0.1482, 0.9979], ["C", "4e", 0.2413, 0.5299, 0.8549], ["C", "4e", 0.2672, 0.6065, 0.7503], ["C", "4e", 0.331, 0.1356, 0.0594], ["C", "4e", 0.4247, 0.2087, 0.9831], ["H", "4e", 0.0635, 0.0731, 0.4332], ["H", "4e", 0.0761, 0.2386, 0.6608], ["H", "4e", 0.2185, 0.7493, 0.5003], ["H", "4e", 0.3461, 0.5029, 0.9431], ["H", "4e", 0.368, 0.1663, 0.1699], ["H", "4e", 0.3718, 0.0391, 0.0593], ["H", "4e", 0.3908, 0.6406, 0.7535], ["N", "4e", 0.1194, 0.7061, 0.5201], ["N", "4e", 0.4973, 0.2323, 0.422], ["Br", "4e", 0.2726, 0.5329, 0.2529]], "relaxed_in": "r²SCAN+rVV10", "before_relaxation": {"source": "a measured one from the Crystallography Open Database", "space_group": "P2_1/c", "cell": {"a": 8.397, "b": 11.237, "c": 9.979, "beta": 104.82}, "sites": [["C", "4e", 0.0297, 0.215, 0.0511], ["C", "4e", 0.0363, 0.1011, 0.8694], ["C", "4e", 0.0598, 0.0257, 0.7649], ["C", "4e", 0.0709, 0.0096, 0.3397], ["C", "4e", 0.129, 0.6384, 0.6422], ["C", "4e", 0.1354, 0.1517, 0.9932], ["C", "4e", 0.2297, 0.531, 0.8493], ["C", "4e", 0.2599, 0.606, 0.7491], ["C", "4e", 0.3185, 0.1418, 0.0559], ["C", "4e", 0.4137, 0.2128, 0.9824], ["H", "4e", 0.0531, 0.0623, 0.4063], ["H", "4e", 0.0607, 0.2426, 0.6338], ["H", "4e", 0.2109, 0.74, 0.5124], ["H", "4e", 0.3158, 0.5076, 0.9234], ["H", "4e", 0.3435, 0.1674, 0.1519], ["H", "4e", 0.3511, 0.059, 0.0547], ["H", "4e", 0.3656, 0.6336, 0.754], ["N", "4e", 0.1261, 0.7068, 0.5298], ["N", "4e", 0.489, 0.2337, 0.4262], ["Br", "4e", 0.2739, 0.5292, 0.2638]]}}, "notes_on_the_results": {"notes": ["DFT reaches this structure both by itself and after a learned potential has taken the relaxation's first steps. No distortion of lower symmetry was looked for, except any that an order of spins or orbitals brings, so the crystal may be unstable against one.", "Its volume ends 7% smaller than in the measured structure from which it began. The calculation leaves out thermal and zero-point expansion.", "The strongest bonds, judged by their lengths, form separate C₁₀H₇N₂Br groups, and the shortest contact between those is H–N at 2.28 Å. Between atoms other than H it is N–N at 3.14 Å.", "No moments survive from a start with parallel spins.", "The band gap is indirect, from the zone-boundary point k = (0, 0.5, 0.5) to Γ. The least direct gap lies at Γ. Here k is in the reciprocal axes of the conventional cell."]}, "run_times": {"relaxation_and_ground_state": ["The learned potential PET-MAD, first guess at the structure, which DFT may not use (80 atoms): 32 s on 4 vCPUs (AMD EPYC).", "r²SCAN+rVV10 single point, 2 runs (80 atoms, 12 k-points, spin-polarised): 19 to 20 s each on 16 vCPUs.", "r²SCAN+rVV10 relaxation, 5 runs (80 atoms): from 10 s (16 k-points, 2 steps) to 30 s (8 k-points, 11 steps) on 16 vCPUs, summing to 1.7 min.", "r²SCAN+rVV10 single point with band energies, 2 runs (80 atoms, 16 k-points): 12 s (bands at 20 k-points) and 48 s (bands at 57 k-points) on 16 vCPUs.", "Together these used 56 vCPU-minutes."]}}